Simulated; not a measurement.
{"formula": "Cu2GaAlSe2S2", "space_group": "C2", "property": "large polarons", "method": {"name": "r²SCAN, by Fröhlich's model and Feynman's solution of it, from the band masses, the Born charges and the vibrations at Γ", "program": "dft", "known_error": "In our tests on six simple semiconductors and halides, the electrons' coupling lay within 20% of the value that follows from measurements in five (listed by Devreese, arXiv:cond-mat/0004497) and was half of it in CuCl (whose measured phonon we took from memory), and holes, edges of d or f bands and compounds of Pb, Bi or Po weren't tested."}, "notes": ["Spin–orbit coupling is left out. Where an edge is made of the levels of Se, other than s levels, it can change that carrier's mass severalfold, and the other values change with the mass.", "Masses are in electron masses, at the polar phonons' energy from each band edge, and α is the Fröhlich coupling. The model leaves out short-range forces, which can trap a carrier whatever its α.", "The remaining notes are on the crystal's structure and ground state.", "r²SCAN puts Cu's and Ag's filled d levels too high, so such a compound's gap is typically 0.6 to 1.1 eV too narrow, and can close."], "caution": "Some of these results are doubtful; see the notes after them.", "structure": {"cell": {"a": 7.705, "b": 10.788, "c": 5.462, "beta": 135.1}, "sites": [["Cu", "2a", 0, 0, 0], ["Cu", "2b", 0, 0.2795, 0.5], ["Ga", "2a", 0, 0.5131, 0], ["Al", "2b", 0, 0.7711, 0.5], ["Se", "4c", 0.2442, 0.1417, 0.9971], ["S", "4c", 0.249, 0.8897, 0.5072]], "relaxed_in": "r²SCAN", "starting_structure": "a calculated one from the Materials Project"}, "values": {"electron_frohlich_coupling": 0.249, "electron_polaron_binding_meV": 9.9, "electron_polaron_mass_m_e": 0.19, "hole_frohlich_coupling": 0.539, "hole_polaron_binding_meV": 22, "hole_polaron_mass_m_e": 0.99, "mean_longitudinal_polar_phonon_meV": 40}, "ground_state": {"method": "r²SCAN", "program": "dft", "energy_above_hull_meV_per_atom": 30, "magnetic_order": "none"}, "notes_on_the_results": {"notes": ["ε∞ is 7.32 and ε₀ is 9.50, and 1/ε∞ − 1/ε₀, as a mean over directions, is 0.0313. The longitudinal polar modes that screen most lie between 23 and 54 meV.", "Electrons, at Γ: the conductivity mass is 0.19, and α uses ⟨√m⟩² = 0.18. Summed over the polar modes, α is 0.25, and with a mean phonon of 40 meV the length √(ħ/2mω) is 23.1 Å. The polaron is bound by 9.9 meV, and its mass is 0.19.", "Holes, at Γ: the conductivity mass is 0.90, and α uses ⟨√m⟩² = 0.86. Summed over the polar modes, α is 0.54, and with a mean phonon of 40 meV the length √(ħ/2mω) is 10.6 Å. The polaron is bound by 21.6 meV, and its mass is 0.99. With the band's anisotropy, the coupling adds to the polaron's mass, to first order, as α = 0.60 would in a round band. By direction and band, the masses run from about 0.27 to 1.8 or more, so one mass stands for them only roughly.", "Each band within 0.12 eV of an edge is calculated out to 0.4 Å⁻¹ from it, and interpolated smoothly between the calculated directions. The conductivity mass is from the carriers' mean squared speed in those bands, by Boltzmann's weights. Their kT is set to two fifths of the phonons' energy, so that a parabolic band's current would be carried at that energy.", "For the coupling and the range of masses, a band is taken as a parabola in each direction, which understates α and the polaron's mass where it flattens further out. Where it doesn't reach the phonons' energy, the parabola is fitted where it comes nearest to that, and is rough. In the coupling, a split-off band counts by its Boltzmann factor at 300 K, or is left out if it's over 0.04 eV away and flat in some direction. A polaron's mass is the conductivity mass times the factor that Feynman's whole solution gives for the ellipsoid that best fits its band.", "With so narrow a calculated gap, ε∞ and a light band's mass can be far off, and the polarons' values with them."]}, "run_times": {"this_property": ["r²SCAN DFPT Γ-point phonons, permittivity and Born charges with their ground state (8 atoms, 128 k-points, further k-points of its own for the field's response): 93 s on 16 vCPUs (AMD EPYC).", "r²SCAN single point with band energies (8 atoms, 75 k-points, bands at 105 k-points): 27 s on 4 vCPUs (AMD EPYC).", "Together these used 27 vCPU-minutes."]}}